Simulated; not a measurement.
{"formula": "Na4Pb", "space_group": "I4/m", "property": "electric field gradients and quadrupole couplings", "method": {"name": "r²SCAN", "program": "dft", "known_error": "In our tests on 74 crystals, 83 quadrupole couplings of various elements lay typically 10% from the measured ones, and within 25% four times in five, though small ones can be far off."}, "notes": ["The gradients are for atoms at rest. Vzz is the tensor's principal value of largest size. A coupling is the size of eQVzz/h, for the isotope's tabulated quadrupole moment Q (Stone, IAEA, INDC(NDS)-0833, 2021).", "Spin–orbit coupling is left out, which can move the gradients at and beside Pb. In our tests it moved some heavy elements' by next to nothing, and Bi's in Bi₂Se₃ by over half.", "We haven't compared a gradient at Pb with measurement, so the known error doesn't cover it."], "caution": "Some of these results are doubtful; see the notes after them.", "values": {"sites": {"Na": {"Vzz_1e21_V_per_m2": 0.97, "asymmetry": 0.57, "Vzz_axis": "at right angles to c", "isotope": "23Na", "quadrupole_coupling_size_MHz": 2.45, "highest_NQR_line_MHz": 1.29}, "Pb": {"Vzz_1e21_V_per_m2": -6.48, "asymmetry": 0.0}}}, "structure": {"cell": {"a": 7.497, "c": 5.304}, "sites": [["Na", "8h", 0.2189, 0.3833, 0], ["Pb", "2a", 0, 0, 0]], "relaxed_in": "r²SCAN", "starting_structure": "a calculated one from the Alexandria database"}, "ground_state": {"method": "r²SCAN", "program": "dft", "energy_above_hull_meV_per_atom": 18, "magnetic_order": "none"}, "notes_on_the_results": {"notes": ["At Pb, a coarser mesh of k-points may change the gradient by up to a quarter, or by 0.04 × 10²¹ V/m² where it is small."]}, "run_times": {"this_property": ["r²SCAN single point with electric field gradients (5 atoms, 2,560 k-points): 13 s on 16 vCPUs (Intel Xeon).", "r²SCAN single point with electric field gradients (5 atoms, 1,215 k-points): 22 s on 4 vCPUs (Intel Xeon).", "Together these used 4.9 vCPU-minutes."]}}